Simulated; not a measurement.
{"formula": "B2AsP", "space_group": "I-42d", "property": "relaxed structure and formation energy", "method": {"name": "r²SCAN", "program": "dft", "known_error": "On compounds other than oxides and halides in our tests, it missed measured formation enthalpies by 0.06 eV per atom and volumes by 1.6% on average. Its competing phases and elements may have used any of our builds. Put on one zero, their energies agreed within 0.13 meV per atom in nine of ten, but about one magnetic run in fifty ended in another state."}, "notes": ["A learned potential took the relaxation's first steps, and DFT finished it. No distortion of lower symmetry was looked for, except any that an order of spins or orbitals brings, so the crystal may be unstable against one.", "The hull is built from a list of measured and predicted phases of these elements, in the same method. Most of those were relaxed by a learned potential and then loosely by DFT, which in a few left the potential's cell as it was.", "The gap in r²SCAN is typically 20 to 30% too narrow, by our tests."], "values": {"formation_energy_eV_per_atom": -0.29, "energy_above_hull_meV_per_atom": 17, "cohesive_energy_eV_per_atom": 4.95, "band_gap_eV": 1.36, "gap_is_direct": false, "least_direct_gap_eV": 1.56, "density_g_per_cm3": 4.19, "volume_Å3_per_atom": 12.63, "magnetic_order": "none", "dimensions_of_bonding": 3, "is_polar": false, "nearest_neighbours_Å": {"B–P": 1.97, "B–As": 2.07}, "neighbours": {"B": "2 P at 1.97 Å and 2 As at 2.07 Å", "As": "4 B at 2.07 Å", "P": "4 B at 1.97 Å"}, "lowest_mixture_of_other_formulas": [{"formula": "BP", "space_group": "F-43m", "share_of_atoms": 0.4, "formation_energy_eV_per_atom": -0.484, "structure_is_from": "the Materials Project"}, {"formula": "B6P", "space_group": "R-3m", "share_of_atoms": 0.35, "formation_energy_eV_per_atom": -0.326, "structure_is_from": "the Materials Project"}, {"formula": "As", "share_of_atoms": 0.25}], "energy_above_that_mixture_meV_per_atom": 17}, "structure": {"cell": {"a": 4.659, "c": 9.305}, "sites": [["B", "8d", 0.2684, 0.25, 0.125], ["As", "4a", 0, 0, 0], ["P", "4b", 0, 0, 0.5]], "relaxed_in": "r²SCAN", "before_relaxation": {"source": "a calculated one from the Alexandria database", "space_group": "I-42d", "cell": {"a": 4.681, "c": 9.345}, "sites": [["B", "8d", 0.2701, 0.25, 0.125], ["As", "4a", 0, 0, 0], ["P", "4b", 0, 0, 0.5]]}}, "notes_on_the_results": {"notes": ["Through its 2 As and 2 P, B shares corners with 12 B (B–P/As–B 108 to 112°).", "The formation energy is relative to α-rhombohedral B, black As (not its usual form) and black P (measured enthalpies usually start from red P or else from white P, which lies higher).", "Another structure of this formula, one from the Materials Project in space group P-4m2, lies 11 meV per atom above the crystal.", "No moments survive from a start with parallel spins.", "The band gap is indirect, from Γ to a point near k = (0, 0, 0.39). At their nearest, the two edges' k-points lie 0.26 Å⁻¹ apart. The least direct gap lies at a point near k = (0.02, 0, 0.1). Here k is in the reciprocal axes of the conventional cell."]}, "run_times": {"relaxation_and_ground_state": ["The learned potential PET-MAD, first guess at the structure, which DFT may not use (8 atoms): 11 s on 4 vCPUs (Intel Xeon).", "r²SCAN single point, 2 runs (8 atoms): 5 s (5×5×5 k-mesh, spin-polarised) and 10 s (400 k-points) on 4 vCPUs.", "r²SCAN relaxation (8 atoms, 5×5×5 k-mesh, 5 steps): 15 s on 4 vCPUs (Intel Xeon Platinum 8259CL).", "r²SCAN single point with band energies, 5 runs (8 atoms, 5×5×5 k-mesh): from 3 s (bands at 9 k-points) to 6 s (bands at 6 k-points) on 4 vCPUs, summing to 24 s.", "Together these used 4.3 vCPU-minutes."]}}